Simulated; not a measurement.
{"formula": "Ni10ZnP3", "space_group": "P-3m1", "property": "plasma frequency and Fermi velocity", "method": {"name": "r²SCAN", "program": "The DFT code and BoltzTraP2 26.3.1", "known_error": "In our tests on 28 metals, its plasma frequencies missed the measured ones by 13% in the median and were mostly too high, most of all in the magnets Fe and FeSn, at 1.7 and 2.6 times the measured."}, "notes": ["BoltzTraP2 interpolated the bands from 885 irreducible k-points. The sums over the Fermi surface are at 300 K, without spin–orbit coupling. The plasma frequency is Drude's, unscreened. All electrons are taken to have one mean free path λ, which isn't calculated. Correlations that make electrons heavier are left out."], "structure": {"cell": {"a": 7.577, "c": 9.266}, "sites": [["Ni", "2c", 0, 0, 0.1211], ["Ni", "2d", "1/3", "2/3", 0.1138], ["Ni", "2d", "1/3", "2/3", 0.598], ["Ni", "6g", 0.3412, 0, 0], ["Ni", "6i", 0.1397, 0.8603, 0.7043], ["Ni", "6i", 0.1822, 0.8178, 0.434], ["Ni", "6i", 0.4915, 0.5085, 0.2593], ["Zn", "1b", 0, 0, 0.5], ["Zn", "2d", "1/3", "2/3", 0.8605], ["P", "3f", 0.5, 0, 0.5], ["P", "6i", 0.165, 0.835, 0.1909]], "relaxed_in": "r²SCAN", "starting_structure": "a measured one from the Crystallography Open Database"}, "values": {"plasma_frequency_eV": 1.51, "rms_fermi_velocity_1e5_m_per_s": 1.41, "resistivity_times_mean_free_path_1e-16_ohm_m2": 33.3, "lowest_plasma_frequency_eV": 1.47, "highest_plasma_frequency_eV": 1.53, "resistivity_times_mean_free_path_along_best_axis_1e-16_ohm_m2": 32.2, "resistivity_times_mean_free_path_along_worst_axis_1e-16_ohm_m2": 35.8}, "ground_state": {"method": "r²SCAN", "program": "dft", "energy_above_hull_meV_per_atom": 0, "magnetic_order": "none"}, "notes_on_the_results": {"notes": ["The plasma frequency is 1.53 eV in the ab plane and 1.47 along c, with a root mean square of 1.51. On their own k-mesh, these sums have 0.48 states per eV and atom at the Fermi level.", "The resistivity times λ is 32.2 × 10⁻¹⁶ Ω m² in the ab plane and 35.8 along c, with a harmonic mean of 33.3."]}, "run_times": {"this_property": ["r²SCAN single point with band energies, 16 runs (42 atoms, 135 k-points): from 26 s (bands at 24 k-points) to 2.3 min (bands at 295 k-points) on 16 vCPUs, summing to 26 min.", "BoltzTraP2, band interpolation and Boltzmann transport, 5 runs (42 atoms): from 2 s (15 bands, 131 irreducible k-points) to 8 s (15 bands, 885 irreducible k-points) on 4 vCPUs (AMD EPYC), summing to 20 s.", "Together these used 6.9 vCPU-hours."]}}